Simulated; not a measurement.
{"series": "Sb in conducting borides, oxides and phosphides, on a metal's site", "what_changes": "the host", "about": "These values are gathered from the members' own records, and the series may have further members that aren't given here. A pair of members is compared in the methods that have both. The methods disagree on it if two put it in opposite orders, each by more than any stated margin, and it's otherwise too close to tell if one is within that margin. Signs are counted likewise. A percentage is null where the mean size is within the margin. Agreement between methods doesn't show that they're right.", "quantities": [{"quantity": "the solution energy from the guest's element, with the replaced atom going to its own pure element, in eV", "methods_and_checks": [{"for": ["TiB₂ (Ti site)", "ZrB₂ (Zr site)", "NbB₂ (Nb site)", "MoP (Mo site)", "HfB₂ (Hf site)", "TaB₂ (Ta site)", "IrO₂ (Ir site)"], "about": "Calculated in the DFT code at 0 K, at r²SCAN's structures, which began from a learned potential's search. The other methods are single points. These solution energies haven't been checked against measurements."}, {"for": ["RuO₂ (Ru site)"], "about": "The other methods are single points. These solution energies haven't been checked against measurements."}], "members": [{"member": "TiB₂ (Ti site)", "note": "Its own record lists a doubt.", "r²SCAN": 9.56, "PBEsol": 9.08, "RPBE": 8.85, "optB86b-vdW": 9.11}, {"member": "ZrB₂ (Zr site)", "note": "Its own record lists a doubt.", "r²SCAN": 7.83, "PBEsol": 7.37, "RPBE": 7.25, "optB86b-vdW": 7.4}, {"member": "NbB₂ (Nb site)", "note": "Its own record lists a doubt.", "r²SCAN": 7.86, "PBEsol": 7.39, "RPBE": 7.24, "optB86b-vdW": 7.33}, {"member": "MoP (Mo site)", "r²SCAN": 5.58, "PBEsol": 5.29, "RPBE": 5.1, "optB86b-vdW": 5.18}, {"member": "RuO₂ (Ru site)"}, {"member": "HfB₂ (Hf site)", "note": "Its own record lists a doubt.", "r²SCAN": 8.43, "PBEsol": 7.88, "RPBE": 7.63, "optB86b-vdW": 7.87}, {"member": "TaB₂ (Ta site)", "note": "Its own record lists a doubt.", "r²SCAN": 7.81, "PBEsol": 7.27, "RPBE": 7.05, "optB86b-vdW": 7.19}, {"member": "IrO₂ (Ir site)", "r²SCAN": -1.35, "PBEsol": -1.04, "RPBE": -1.02, "optB86b-vdW": -1.01}]}, {"quantity": "the migration barrier of the guest and a vacancy as a pair, along the easiest direction, in eV", "methods_and_checks": [{"for": ["TiB₂ (Ti site)", "ZrB₂ (Zr site)", "NbB₂ (Nb site)", "MoP (Mo site)", "HfB₂ (Hf site)", "TaB₂ (Ta site)", "IrO₂ (Ir site)"], "about": "Calculated in the DFT code at 0 K, at r²SCAN's structures, which began from a learned potential's search. The other methods are single points. In compounds, activation energies were on average 51% off the measured ones, and 9 of 10 were too high. That misses our mark for the values."}, {"for": ["RuO₂ (Ru site)"], "about": "The other methods are single points. In compounds, activation energies were on average 51% off the measured ones, and 9 of 10 were too high. That misses our mark for the values."}], "members": [{"member": "TiB₂ (Ti site)", "note": "A host atom's hop limits the path, and atoms can take wrong sites well under its top. Cycles with two host atoms on wrong sites weren't tried, so the barrier is an upper bound. Its own record lists a doubt.", "r²SCAN": 5.32, "PBEsol": 5.53, "RPBE": 5.1, "optB86b-vdW": 5.28}, {"member": "ZrB₂ (Zr site)", "note": "A host atom's hop limits the path, and atoms can take wrong sites well under its top. Cycles with two host atoms on wrong sites weren't tried, so the barrier is an upper bound. Its own record lists a doubt.", "r²SCAN": 4.83, "PBEsol": 5.08, "RPBE": 4.8, "optB86b-vdW": 4.92}, {"member": "NbB₂ (Nb site)", "note": "Its own record lists a doubt.", "r²SCAN": 5.12, "PBEsol": 5.5, "RPBE": 5.14, "optB86b-vdW": 5.23}, {"member": "MoP (Mo site)", "note": "A host atom's hop limits the path, and atoms can take wrong sites well under its top. Cycles with two host atoms on wrong sites weren't tried, so the barrier is an upper bound. Its own record lists a doubt.", "r²SCAN": 3.79, "PBEsol": 3.84, "RPBE": 3.67, "optB86b-vdW": 3.91}, {"member": "RuO₂ (Ru site)"}, {"member": "HfB₂ (Hf site)", "note": "A host atom's hop limits the path, and atoms can take wrong sites well under its top. Cycles with two host atoms on wrong sites weren't tried, so the barrier is an upper bound. Its own record lists a doubt.", "r²SCAN": 5.31, "PBEsol": 5.52, "RPBE": 5.17, "optB86b-vdW": 5.33}, {"member": "TaB₂ (Ta site)", "note": "Its own record lists a doubt.", "r²SCAN": 5.45, "PBEsol": 5.79, "RPBE": 5.35, "optB86b-vdW": 5.46}, {"member": "IrO₂ (Ir site)", "note": "Its own record lists a doubt.", "r²SCAN": 5.06, "PBEsol": 4.9, "RPBE": 4.26, "optB86b-vdW": 4.75}]}, {"quantity": "the activation energy at a fixed concentration of vacancies, in eV", "methods_and_checks": [{"for": ["TiB₂ (Ti site)", "ZrB₂ (Zr site)", "NbB₂ (Nb site)", "MoP (Mo site)", "HfB₂ (Hf site)", "TaB₂ (Ta site)", "IrO₂ (Ir site)"], "about": "Calculated in the DFT code at 0 K, at r²SCAN's structures, which began from a learned potential's search. The other methods are single points. In compounds, activation energies were on average 51% off the measured ones, and 9 of 10 were too high. That misses our mark for the values."}, {"for": ["RuO₂ (Ru site)"], "about": "The other methods are single points. In compounds, activation energies were on average 51% off the measured ones, and 9 of 10 were too high. That misses our mark for the values."}], "members": [{"member": "TiB₂ (Ti site)", "note": "A host atom's hop limits the path, and atoms can take wrong sites well under its top. Cycles with two host atoms on wrong sites weren't tried, so the barrier is an upper bound. Its own record lists a doubt.", "r²SCAN": 4.38, "PBEsol": 4.63, "RPBE": 4.28, "optB86b-vdW": 4.42}, {"member": "ZrB₂ (Zr site)", "note": "A host atom's hop limits the path, and atoms can take wrong sites well under its top. Cycles with two host atoms on wrong sites weren't tried, so the barrier is an upper bound. Its own record lists a doubt.", "r²SCAN": 4.12, "PBEsol": 4.44, "RPBE": 4.2, "optB86b-vdW": 4.29}, {"member": "NbB₂ (Nb site)", "note": "Its own record lists a doubt.", "r²SCAN": 4.58, "PBEsol": 5.08, "RPBE": 4.72, "optB86b-vdW": 4.78}, {"member": "MoP (Mo site)", "note": "A host atom's hop limits the path, and atoms can take wrong sites well under its top. Cycles with two host atoms on wrong sites weren't tried, so the barrier is an upper bound. Its own record lists a doubt.", "r²SCAN": 3.31, "PBEsol": 3.41, "RPBE": 3.24, "optB86b-vdW": 3.48}, {"member": "RuO₂ (Ru site)"}, {"member": "HfB₂ (Hf site)", "note": "A host atom's hop limits the path, and atoms can take wrong sites well under its top. Cycles with two host atoms on wrong sites weren't tried, so the barrier is an upper bound. Its own record lists a doubt.", "r²SCAN": 4.63, "PBEsol": 4.93, "RPBE": 4.63, "optB86b-vdW": 4.74}, {"member": "TaB₂ (Ta site)", "note": "Its own record lists a doubt.", "r²SCAN": 4.93, "PBEsol": 5.39, "RPBE": 4.96, "optB86b-vdW": 5.04}, {"member": "IrO₂ (Ir site)", "note": "Its own record lists a doubt.", "r²SCAN": 4.73, "PBEsol": 4.53, "RPBE": 3.97, "optB86b-vdW": 4.39}]}, {"quantity": "the binding energy of the lowest pair of the guest and a vacancy, positive where they attract, in eV", "methods_and_checks": [{"for": ["TiB₂ (Ti site)", "ZrB₂ (Zr site)", "NbB₂ (Nb site)", "MoP (Mo site)", "HfB₂ (Hf site)", "TaB₂ (Ta site)", "IrO₂ (Ir site)"], "about": "Calculated in the DFT code at 0 K, at r²SCAN's structures, which began from a learned potential's search. The other methods are single points. In compounds, activation energies were on average 51% off the measured ones, and 9 of 10 were too high. That misses our mark for the values."}, {"for": ["RuO₂ (Ru site)"], "about": "The other methods are single points. In compounds, activation energies were on average 51% off the measured ones, and 9 of 10 were too high. That misses our mark for the values."}], "members": [{"member": "TiB₂ (Ti site)", "note": "A host atom's hop limits the path, and atoms can take wrong sites well under its top. Cycles with two host atoms on wrong sites weren't tried, so the barrier is an upper bound. Its own record lists a doubt.", "r²SCAN": 0.94, "PBEsol": 0.9, "RPBE": 0.82, "optB86b-vdW": 0.85}, {"member": "ZrB₂ (Zr site)", "note": "A host atom's hop limits the path, and atoms can take wrong sites well under its top. Cycles with two host atoms on wrong sites weren't tried, so the barrier is an upper bound. Its own record lists a doubt.", "r²SCAN": 0.71, "PBEsol": 0.64, "RPBE": 0.6, "optB86b-vdW": 0.63}, {"member": "NbB₂ (Nb site)", "note": "Its own record lists a doubt.", "r²SCAN": 0.54, "PBEsol": 0.42, "RPBE": 0.42, "optB86b-vdW": 0.44}, {"member": "MoP (Mo site)", "note": "A host atom's hop limits the path, and atoms can take wrong sites well under its top. Cycles with two host atoms on wrong sites weren't tried, so the barrier is an upper bound. Its own record lists a doubt.", "r²SCAN": 0.48, "PBEsol": 0.43, "RPBE": 0.43, "optB86b-vdW": 0.43}, {"member": "RuO₂ (Ru site)"}, {"member": "HfB₂ (Hf site)", "note": "A host atom's hop limits the path, and atoms can take wrong sites well under its top. Cycles with two host atoms on wrong sites weren't tried, so the barrier is an upper bound. Its own record lists a doubt.", "r²SCAN": 0.68, "PBEsol": 0.59, "RPBE": 0.55, "optB86b-vdW": 0.59}, {"member": "TaB₂ (Ta site)", "note": "Its own record lists a doubt.", "r²SCAN": 0.52, "PBEsol": 0.4, "RPBE": 0.39, "optB86b-vdW": 0.42}, {"member": "IrO₂ (Ir site)", "note": "Its own record lists a doubt.", "r²SCAN": 0.32, "PBEsol": 0.37, "RPBE": 0.29, "optB86b-vdW": 0.36}]}]}